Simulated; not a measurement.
{"formula": "C9H6F3NOS", "space_group": "P2_1", "property": "refractive index and optical absorption", "method": {"name": "r²SCAN+rVV10 by independent particles, moved to HSE06's gap, without excitons, local fields, phonons or spin–orbit coupling", "program": "dft", "known_error": "In our tests on three crystals of molecules or rare-gas atoms the refractive index was 6 to 9% too high, partly because their relaxed cells are denser than the measured ones."}, "notes": ["Local fields, which are strong in a molecule or a molecular ion, would lower the index most along its bonds, and can halve the birefringence, though they hardly changed a carbonate's.", "The onsets rest on HSE06's gap, which is too narrow in such crystals, and leave out excitons, which lower a real edge and so take back much of that error, or reverse it. In our two tests, that gap lay 0.3 and 0.4 eV above the measured edge of absorption.", "Coordinates of k are in the reciprocal axes of the conventional cell.", "The remaining notes are on the crystal's structure and ground state.", "In a crystal of molecules, the gap in r²SCAN+rVV10 was typically 35 to 45% narrower than by G₀W₀ in our tests."], "structure": {"cell": {"a": 8.86, "b": 5.373, "c": 9.929, "beta": 105.48}, "sites": [["C", "2a", 0.0326, 0, 0.3121], ["C", "2a", 0.1393, 0.5694, 0.9209], ["C", "2a", 0.1554, 0.0168, 0.4505], ["C", "2a", 0.1704, 0.3555, 0.85], ["C", "2a", 0.2312, 0.6321, 0.0534], ["C", "2a", 0.3006, 0.8671, 0.445], ["C", "2a", 0.2943, 0.1987, 0.9149], ["C", "2a", 0.3535, 0.4744, 0.1157], ["C", "2a", 0.3843, 0.2594, 0.0477], ["H", "2a", 0.0818, 0.0674, 0.6153], ["H", "2a", 0.194, 0.2107, 0.4684], ["H", "2a", 0.2076, 0.7981, 0.1061], ["H", "2a", 0.3176, 0.0336, 0.8611], ["H", "2a", 0.4258, 0.5182, 0.2192], ["H", "2a", 0.4802, 0.1384, 0.0994], ["O", "2a", 0.1014, 0.9225, 0.5595], ["N", "2a", 0.0708, 0.3232, 0.7183], ["S", "2a", 0.0209, 0.2229, 0.1835], ["F", "2a", 0.2684, 0.6235, 0.4223], ["F", "2a", 0.3612, 0.9484, 0.3421], ["F", "2a", 0.4131, 0.8864, 0.5653]], "relaxed_in": "r²SCAN+rVV10", "starting_structure": "a measured one from the Crystallography Open Database"}, "values": {"refractive_index_at_long_wavelengths": 1.76, "electronic_permittivity": 3.09, "refractive_index_at_589_nm": 1.81, "refractive_index_at_589_nm_by_polarisation": {"at 32° from a": 1.63, "along b": 1.8, "at 47° from c": 1.98}, "birefringence_at_long_wavelengths": 0.3, "birefringence_at_589_nm": 0.347, "abbe_number": 20, "onset_of_direct_absorption_at_1_per_μm_eV": 4.34, "onset_above_band_gap_eV": 0.01, "onset_of_direct_absorption_at_10_per_μm_eV": 4.35, "direct_absorption_at_589_nm_per_μm": 0, "efficiency_of_an_ideal_solar_cell_0.5_μm_thick_by_direct_absorption_percent": 0.0}, "ground_state": {"method": "r²SCAN+rVV10", "program": "dft", "energy_above_hull_meV_per_atom": 281, "magnetic_order": "none"}, "notes_on_the_results": {"notes": ["Every transition is moved up by 0.73 eV, which makes the least direct gap 4.34 eV, as in HSE06. That is also its band gap.", "The transition across r²SCAN+rVV10's least direct gap, at a point near k = (0.5, 0.48, −0.47), is allowed: its Kane energy 2|p|²/m is 1.17 eV, as a mean over polarisations. Several states lie at each end, and the Kane energy is summed over those at one end.", "Up to 11 eV, the mean ε₂, smoothed by 0.1 eV, has 5 peaks, of which the lowest in energy and the most prominent are 5.6 at 4.9 eV, 3.4 at 5.8 eV, 1.9 at 6.3 eV and 1.6 at 7.2 eV.", "The remaining notes are on the crystal's structure and ground state.", "Its volume ends 8% smaller than in the measured structure from which it began. The calculation leaves out thermal and zero-point expansion."]}, "run_times": {"this_property": ["HSE06 single point with band energies (42 atoms, 12 k-points, bands at 8 k-points): 34 s on 16 vCPUs (AMD EPYC).", "r²SCAN+rVV10 single point with independent-particle optics (42 atoms, 36 k-points, 18-point k-mesh for the optics, 187 bands, k·p interpolation between the k-points): 31 s on 16 vCPUs (AMD EPYC).", "r²SCAN+rVV10 single point with independent-particle optics (42 atoms, 36 k-points, 1 k-point for the optics, 66 empty bands): 34 s on 16 vCPUs (AMD EPYC).", "Together these used 26 vCPU-minutes."]}}